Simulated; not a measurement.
{"formula": "TiRhPtSn", "space_group": "I-4m2", "property": "optical response and colour of a metal", "method": {"name": "r²SCAN", "program": "dft", "known_error": "In our tests on 21 metals, its reflectance near 633 nm missed the measured one by 4 percentage points in the median, but by 19 to 28 in copper, TiN and AuAl₂, and in an earlier test by 38 in VN."}, "notes": ["The spectrum is that of independent particles, without local fields or spin–orbit coupling. The free electrons' damping isn't calculated, but taken as 0.1 eV. The transitions between bands are smeared by 0.1 eV, and their lifetimes, which would smooth peaks and dips, are left out.", "A reflectance is a flat surface's at normal incidence, and the colour is that of its mirror reflection in daylight. They and ε are means over polarisations. The film is free-standing and has that mean ε, and the sunlight is AM1.5G. The sphere is far smaller than the wavelength, and a value for a range is a mean over photon energy. The dip is the lowest clear local minimum from 390 to 750 nm, and its place is only rough.", "These are the figures of the magnetic order that is given, and can change much with that order. The plasma energy and colour can be far off if the moments are false.", "The lowest plasmon is taken as the first energy at which ε₁ rises through zero with an ε₂ under 2, or under 5 if that zero is sharp. The strongest peak of energy loss can lie far higher. Over 8 eV ε₁ often grazes zero, so the plasmon can be many eV wide, and another zero could have counted. Its energy hasn't been tested against measurement."], "caution": "The crystal's structure or ground state is in some doubt; see the notes after the results.", "structure": {"cell": {"a": 4.095, "c": 7.644}, "sites": [["Ti", "2a", 0, 0, 0], ["Rh", "2c", 0, 0.5, 0.25], ["Pt", "2d", 0, 0.5, 0.75], ["Sn", "2b", 0, 0, 0.5]], "relaxed_in": "r²SCAN", "starting_structure": "a calculated one from the Alexandria database"}, "values": {"unscreened_plasma_energy_of_free_electrons_eV": 2.88, "least_unscreened_plasma_energy_over_polarisations_eV": 2.71, "polarisation_of_plasmon_and_onset": "none, as they are those of the mean ε", "lowest_plasmon_eV": 13.47, "interband_onset_eV": null, "reflectance_percent": {"450 nm": 51, "550 nm": 54, "633 nm": 50, "650 nm": 49}, "permittivity_at_633_nm": {"ε1": 14, "ε2": 20}, "dip_in_reflectance": {"wavelength_nm": 670, "reflectance_percent": 49}, "interband_ε2": {"0.5 eV": 50, "0.75 eV": 38, "1 eV": 27, "1.25 eV": 26, "1.5 eV": 23, "2 eV": 21, "3 eV": 21, "5 eV": 7.4}, "colour_CIELAB": {"L*": 78, "a*": -3, "b*": 2, "C*": 3}, "sunlight_absorbed_by_an_opaque_piece_percent": 47, "daylight_through_a_10_nm_film_percent": 18, "width_of_hyperbolic_range_eV": 0.0, "absorption_of_a_small_sphere_in_water_um2_per_um3": {"400 to 700 nm": 9.8, "700 to 1350 nm": 4.5}, "mean_interband_ε2_from_800_to_2500_nm": 31}, "ground_state": {"method": "r²SCAN", "program": "dft", "energy_above_hull_meV_per_atom": 108, "magnetic_order": "ferromagnetic"}, "notes_on_the_results": {"notes": ["The free electrons' plasma energy is 2.88 eV (3.0 across c and 2.7 along c). The mean ε₁ first rises through zero at 0.43 eV, but with an ε₂ of 61 that is too damped to count as a plasmon. The lowest zero that is sharp, or has little loss, is the plasmon at 13.47 eV.", "Up to 8 eV, the mean ε₂ of the transitions between bands has local peaks of 25 at 2.3 eV and 9.1 at 5.8 eV. It is already over 1 at 0.3 eV, the lowest energy that is looked at, so no onset is given. A clear window, in which it stays under 1 just above the plasmon, is looked for only where the plasmon lies under 5 eV.", "At 633 nm, depending on the polarisation, it reflects 48% across c and 53% along c, a contrast of 5 points.", "The absorption of a small sphere of it in water has no strong, clear peak between 0.5 and 5 eV, but rises to 69 μm² per μm³ by 5 eV. The sphere's plasmon needs ε₁ near −3.5 and a small ε₂.", "From 0.32 eV to 0.86 eV, ε₁ is negative for one polarisation and positive for another, and that is the widest of several such stretches. But to count as hyperbolic it has to be larger in size than ε₂ in both, and no such range is 0.05 eV wide. Within that stretch it comes nearest at 0.39 eV, where ε is −16 + 64i across c and 17 + 69i along c.", "The remaining notes are on the crystal's structure and ground state.", "DFT often gives a metal weak moments that the real one lacks, so this one's may not be real."]}, "run_times": {"this_property": ["r²SCAN single point with independent-particle optics (4 atoms, 3,456 k-points, 68 bands, k·p interpolation between the k-points, spin-polarised): 3.5 min on 4 vCPUs (AMD EPYC)."]}}